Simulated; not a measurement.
{"formula": "HgIn2Te4", "space_group": "I-42m", "property": "an insulator's gap by GW with its levels iterated, and r²SCAN's screening held", "method": {"name": "evGW₀, starting from the crystal as relaxed in r²SCAN+rVV10", "program": "VASP 6.6.1; our DFT code", "as_run": ["evGW₀, by VASP on top of our DFT code's G₀W₀, on the structure that r²SCAN+rVV10 relaxed in our DFT code, without spin–orbit coupling or phonons. The levels in G are iterated, while the orbitals and the screening stay r²SCAN's."], "by_quantity": ["band gap, least direct gap: evGW₀"], "in_general": "The quasiparticle levels are put back into the Green's function until they reproduce themselves, while the orbitals and the screening stay r²SCAN's. That suits s and p semiconductors, and fails where r²SCAN's bands are poor. Spin–orbit coupling and phonons are left out. On nine simple solids it missed measured gaps, with phonons' effect removed, by 0.1 eV on average and 0.4 at worst. Our DFT code calculates the first step and VASP the further cycles. Our own scripts extrapolate the first step in plane waves and k-points, add the cycles' change, and interpolate onto denser bands.", "caveats": ["Two orderings of Hg and In have been reported. This is the one in I-42m, and the one in I-4 is calculated apart."]}, "notes": ["evGW₀, by VASP on top of our DFT code's G₀W₀, on the structure that r²SCAN+rVV10 relaxed in our DFT code, without spin–orbit coupling or phonons. The levels in G are iterated, while the orbitals and the screening stay r²SCAN's.", "Spin–orbit coupling on Hg, In and Te can narrow the gap by tenths of an eV or more where their p or d states form a band edge, above all a degenerate one."], "values": {"band_gap_by_evGW₀_in_eV": 1.41, "least_direct_gap_by_evGW₀_in_eV": 1.41}, "structure": {"cell": {"a": 6.217, "c": 12.663}, "sites": [["Hg", "2a", 0, 0, 0], ["In", "4d", 0, 0.5, 0.25], ["Te", "8i", 0.2794, 0.2794, 0.1131]], "relaxed_in": "r²SCAN+rVV10", "starting_structure": "a guess, made by ordering Hg and In as in a defect stannite, in the cell of an entry of the Crystallography Open Database"}, "notes_on_the_results": {"notes": ["Band gap by evGW₀: 1.41 eV, direct, at Γ.", "Between the two edge states r²SCAN gives a gap of 0.89 eV, one step of GW from it gives 1.34 and evGW₀ gives 1.41.", "One step keeps only the share Z of the correction, 0.76 at the top and 0.78 at the bottom, and iterating the levels restores part of the rest.", "Convergence: the first step is our DFT code's, extrapolated in its k-mesh and basis, with a remainder that is fitted to higher cutoffs in small cells. What the cycles add to it is VASP's, on 16 k-points with the screening cut off at 100 eV. The numerical error is about ±0.08 eV, its largest part from the first step's extrapolations."], "on_the_method": {"caveats": ["The numerical error is about ±0.08 eV, its largest part from the first step's extrapolations."], "uncertainty_of_the_calculation": {"band gap": "0.08 eV"}}}, "run_times": {"this_calculation": ["Our DFT code, G₀W₀@r²SCAN quasiparticle energies with their ground state, 4 runs (7 atoms): from 1.7 min (4 k-points, 611 bands, 100 eV screening cutoff) to 7.1 min (32 k-points, 611 bands, 100 eV screening cutoff) on 4 vCPUs, summing to 17 min.", "Our DFT code, G₀W₀@r²SCAN quasiparticle energies with their ground state, 2 runs (7 atoms): 7.8 min (4 k-points, 2,392 bands, 260 eV screening cutoff) and 11 min (4×4×4 k-mesh, 611 bands, 100 eV screening cutoff) on 16 vCPUs (Intel Xeon).", "Our DFT code, r²SCAN+rVV10 single point with band energies (7 atoms, 5×5×5 k-mesh, bands at 8 k-points): 25 s on 4 vCPUs (AMD EPYC)."]}}